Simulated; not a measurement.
{"defect": "N in place of O", "place": "5.2 Å from the electrode's outer plane at interface 1, in the amorphous Al₂O₃", "stack": "amorphous Al₂O₃ between Mo(110) electrodes with 6.2 more O per nm²", "series": ["N in place of O, in a stack of amorphous Al₂O₃ between Mo(110) electrodes with 6.2 more O per nm², by its depth"], "model": "The clean cell has 259 atoms and an area of 112 Å², with sides of 10.3 and 10.9 Å. It repeats the electrode and the oxide with no vacuum, so it's a shorted capacitor with two interfaces, whose outer planes of metal are 19.3 Å apart. The electrode is 5 atomic planes of bcc Mo(110). It has r²SCAN's lattice. The oxide has 7 O atoms beyond its formula for each interface. So thin a glass lies partly in layers along the electrodes. The learned potential PET-MAD melted the oxide and cooled it over 19 ps to its bulk's density, with springs that kept the electrode whole and the layers from mixing. r²SCAN took one of 3 such stacks, in which less space charge was frozen than in the lowest, tried 14 local disturbances on it (none of the last round lowered it by over 0.06 eV), and relaxed its atoms and period. It is one model, and a real interface has many structures. A barrier comes from a straight line through the oxide's inner potentials, extended towards the metal, though in a glass they can bend. ", "method": "Plane-wave PAW DFT, with waves that fade out about a cutoff of 510 eV and end at 561, a shifted 2×2×1 k-mesh and 0.2 eV of Gaussian smearing, extrapolated to none. The meta-GGA r²SCAN and the screened hybrid HSE06 each relaxed all the atoms, and the meta-GGA LAK is a single point on r²SCAN's structures. Each functional's last run had a search for lower electronic states, and a free spin unless a note says otherwise. A hybrid gives the oxide the widest gap of these, and is the least suited to the metal. The learned potential PET-MAD relaxed 15 starts at this site. r²SCAN relaxed 3 of the resulting forms, and then the lowest with its ions moved as for a higher and a lower charge. HSE06 began from r²SCAN's lowest, from any near rival of another charge, and with those moves if a level lay near the Fermi level. Before r²SCAN's lowest form was chosen, another learned potential relaxed 64 distortions of the best so far, which gave no new form to try. The lattice is the clean stack's. Every formation energy includes r²SCAN's step to a 4×4×1 mesh, which is −0.00 eV. The oxide's band edges are its bulk's in the same functional, lined up by the potential at its inner atoms. A glass's lie in the tails of its bands. The cell is neutral, so any charge on the defect comes from the electrodes, whose Fermi level sets it. Every value is for this cell's 8.9 × 10¹³ defects per cm², with no correction to a lone defect. Inside the oxide that density favours smaller charges, lowers a positive defect's levels and raises a negative one's. No value has vibrations or temperature.", "known_errors": "Against 10 measured barriers for electrons, in stacks with stoichiometric interfaces, HSE06 was 1.34 eV off on average (42% of their size), mostly too low. That failed our check, as it did no better between like cases than predicting no change. Against 8 measured barriers for electrons, in stacks with oxidised interfaces, HSE06 was 0.80 eV off on average (25% of their size), mostly too low. That failed our check, as it did no better between like cases than predicting no change. A defect's shift of the barrier had the measured sign in 9 of 9 cases in HSE06, as a median over sites, though 7 of those medians were under 0.1 eV. No formation energy or size of a shift was checked. Where this model's barriers differ from a real gate's, a defect inside the oxide can take another charge there, and its energy differs by about its charge times that. In r²SCAN, doubling the cell's area (at one k-point) lowered the formation energies of charged defects inside the oxide by 0.07 to 0.21 eV in HfO₂ (four cases, averaging 3.5% of their mean size) and by 0.4 to 0.5 eV in SiO₂ (three, 23%). It moved two in amorphous Al₂O₃ by −0.1 and +0.7 eV, the second of which had rebuilt the small cell's glass, and two at an interface by up to 0.06 eV. A harder search, from other random starts, agreed within 0.02 eV in 22 of 23 sampled cases, and lowered one O vacancy in a glass by 1.4 eV (23%). Both used only PET-MAD. Further starts from another learned potential lowered 5 of 50 cases by over 0.1 eV, by a median of 0.4 eV (19%) and up to 4.8, and the method says whether this case had those. No search annealed, so a lower form can still be missed, above all in a glass.", "conventions": "A formation energy exchanges atoms with N₂ molecules and O₂ molecules. Edges and peaks count from the Fermi level, and the near atoms' places from the defect, with z rising through the oxide from interface 1 to 2. The barrier runs from the Fermi level to the oxide's conduction edge, and HSE06's is for its own relaxed stack. The bands' shift fades towards a far electrode because the two are shorted. A peak is one in the density of Kohn–Sham states on the oxide's atoms near the defect, between −5 and +2.8 eV, and isn't a charge transition level. An orbital of both spins that lay wholly on those atoms would count as two states. The defect's charge state counts from the clean site, and is inferred from the count of electrons, the spin and the electrode's gain of Bader electrons, where those agree. Other charge states are given if they were found within 0.7 eV in r²SCAN, or 0.35 in HSE06. The electrode's gain is a tenth to four fifths of the charge, since the oxide's polarisation offsets part of it, and its outer layer can take part.", "the_site_in_the_clean_stack_in_r²SCAN": [{"atom": "O189", "bonds_angstrom": ["Al 1.82", "Al 1.86", "Al 1.89"], "bader_charge": -1.71}], "formation_energy_eV": {"HSE06": 3.87, "LAK": 4.06, "r²SCAN": 3.93}, "inferred_charge_state": {"HSE06": "−1", "LAK": "−1", "r²SCAN": "−1"}, "electron_barrier_of_the_clean_interface_eV": {"HSE06": 1.69, "LAK": 1.5, "r²SCAN": 1.46}, "agreement_of_the_functionals": {"formation_energy": "the same sign in all, with a spread of 0.19 eV, or 5% of its mean size"}, "relaxed_structure": {"HSE06": {"bonds_angstrom": {"N260": {"Al128": 1.85, "Al169": 1.87, "Al241": 1.9, "Al174": 2.02}}, "largest_move_of_a_host_atom_angstrom": {"within 5 Å": 0.4, "beyond": 0.12}, "near_atoms_angstrom": {"N260": [0.0, 0.0, 0.0], "Al128": [0.21, -0.95, 1.57], "Al169": [-0.76, -0.52, -1.63], "Al241": [-0.59, 1.81, -0.02], "Al174": [1.95, 0.53, -0.03], "O152": [1.21, 2.1, -0.58], "O191": [2.09, -0.72, 1.24], "O144": [-1.77, 1.27, -1.47], "O246": [0.49, -1.96, -1.87], "O91": [-1.54, -0.94, 2.24], "O151": [-1.75, 1.83, 1.47], "O168": [-2.34, -1.32, -1.3], "O147": [2.45, 0.22, -1.78], "O196": [0.89, 0.49, 3.0], "Al126": [-2.62, 0.39, 1.79], "O209": [0.47, -2.84, 1.57], "Al225": [2.15, -1.44, -2.31]}}, "r²SCAN": {"bonds_angstrom": {"N260": {"Al128": 1.85, "Al169": 1.87, "Al241": 1.9, "Al174": 2.03}}, "largest_move_of_a_host_atom_angstrom": {"within 5 Å": 0.4, "beyond": 0.12}}}, "electrons": {"HSE06": {"oxide_edges_nearest_the_defect_in_the_clean_stack_eV": {"valence": -3.77, "conduction": 1.67}, "those_edges_as_the_layer_of_defects_shifts_them_eV": {"valence": -3.4, "conduction": 2.03}, "peaks_that_it_adds_in_that_gap": [{"eV": -2.81, "state": "filled", "states_on_the_near_atoms": 3.7, "mostly_on": ["N260", "O152"]}], "bader_electrons_gained_by_the_electrode": -0.46, "bader_charges": {"N260": -2.4, "Al128": 2.56, "Al169": 2.55, "Al241": 2.56, "Al174": 2.56}, "their_changes_from_the_clean_stack": {"Al128": -0.02, "Al169": -0.02, "Al241": -0.02, "Al174": 0.0}, "spin_on_the_near_atoms_muB": 0.0, "shift_of_the_oxide's_bands_eV_by_distance_from_that_interface": {"4 Å": 0.3, "8 Å": 0.42, "11 Å": 0.34, "13 Å": 0.21, "16 Å": 0.09}}, "LAK": {"oxide_edges_nearest_the_defect_in_the_clean_stack_eV": {"valence": -2.99, "conduction": 1.49}, "those_edges_as_the_layer_of_defects_shifts_them_eV": {"valence": -2.61, "conduction": 1.87}, "peaks_that_it_adds_in_that_gap": [{"eV": -2.14, "state": "filled", "states_on_the_near_atoms": 3.6, "mostly_on": ["N260", "O152"]}], "bader_electrons_gained_by_the_electrode": -0.48, "bader_charges": {"N260": -2.44, "Al128": 2.58, "Al169": 2.57, "Al241": 2.58, "Al174": 2.58}, "their_changes_from_the_clean_stack": {"Al128": -0.02, "Al169": -0.02, "Al241": -0.02, "Al174": 0.0}, "spin_on_the_near_atoms_muB": 0.0, "shift_of_the_oxide's_bands_eV_by_distance_from_that_interface": {"4 Å": 0.31, "8 Å": 0.43, "11 Å": 0.34, "13 Å": 0.22, "16 Å": 0.1}}, "r²SCAN": {"oxide_edges_nearest_the_defect_in_the_clean_stack_eV": {"valence": -2.93, "conduction": 1.44}, "those_edges_as_the_layer_of_defects_shifts_them_eV": {"valence": -2.55, "conduction": 1.82}, "peaks_that_it_adds_in_that_gap": [{"eV": -2.09, "state": "filled", "states_on_the_near_atoms": 3.7, "mostly_on": ["N260", "O152"]}], "bader_electrons_gained_by_the_electrode": -0.46, "bader_charges": {"N260": -2.42, "Al128": 2.58, "Al169": 2.56, "Al241": 2.57, "Al174": 2.57}, "their_changes_from_the_clean_stack": {"Al128": -0.02, "Al169": -0.02, "Al241": -0.02, "Al174": -0.01}, "spin_on_the_near_atoms_muB": 0.0, "shift_of_the_oxide's_bands_eV_by_distance_from_that_interface": {"4 Å": 0.3, "8 Å": 0.42, "11 Å": 0.34, "13 Å": 0.21, "16 Å": 0.1}}}, "run_times": ["search of the defect's forms with the learned potential PET-MAD (259 atoms): 154 s on 16 vCPUs (AMD EPYC).", "relaxation with r²SCAN, 6 runs (259 atoms): 69 to 902 s each on 16 vCPUs (AMD EPYC, Intel Xeon).", "single point with r²SCAN, 4 runs (259 atoms): 315 to 1,154 s each on 16 vCPUs (AMD EPYC, Intel Xeon).", "relaxations with a learned potential, and not DFT (259 atoms): 24 s on one shared H100.", "single point with HSE06, 2 runs (259 atoms): 155 to 160 s each on one H200.", "relaxation with HSE06 (259 atoms): 38 s on one H100.", "single point with HSE06 (259 atoms): 148 s on one H100.", "relaxation with HSE06 (259 atoms): 41 s on one H200.", "single point with LAK, 2 runs (259 atoms): 894 to 1,263 s each on 16 vCPUs (AMD EPYC)."]}